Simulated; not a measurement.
{"formula": "Ba2AlO3F", "space_group": "P4/nmm", "property": "band gap under pressure", "method": {"name": "r²SCAN, from cells of slightly less and more volume with the shape and atoms relaxed, at 0 K", "program": "dft", "known_error": "In our tests of r²SCAN on nine mostly stiff crystals without moments, the gap's dE/d ln V was on average 1.0 eV from the measured one and its dE/dP 7 meV per GPa, though a soft crystal's error per GPa can be many times that."}, "notes": ["The remaining notes are on the crystal's structure and ground state.", "The gap in r²SCAN is typically 20 to 30% too narrow, by our tests."], "structure": {"origin_choice": 2, "cell": {"a": 3.856, "c": 14.213}, "sites": [["Ba", "2c", 0.25, 0.25, 0.102], ["Ba", "2c", 0.25, 0.25, 0.3767], ["Al", "2c", 0.25, 0.25, 0.776], ["O", "2c", 0.25, 0.25, 0.9032], ["O", "4f", 0.75, 0.25, 0.248], ["F", "2c", 0.25, 0.25, 0.5742]], "relaxed_in": "r²SCAN", "starting_structure": "a calculated one from the Open Quantum Materials Database"}, "values": {"gap_slope_with_pressure_meV_per_GPa": -12.6, "gap_slope_with_log_volume_eV": 1.19, "least_direct_gap_slope_with_log_volume_eV": 1.78, "hydrostatic_bulk_modulus_GPa": 94.7}, "ground_state": {"method": "r²SCAN", "program": "dft", "energy_above_hull_meV_per_atom": 88, "band_gap_eV": 3.4, "magnetic_order": "none"}, "notes_on_the_results": {"notes": ["With 2% less and more volume (steps of 0.02 in ln V), and the shape and atoms relaxed, the pressure changes by +2.00 and −1.79 GPa, which is a bulk modulus of 94.7 GPa. Each 1% of volume changes a by 0.24% and c by 0.52%.", "The r²SCAN gap changes by −20 meV when squeezed and by +28 meV when stretched, so dE/d ln V is 1.19 eV and dE/dP is −12.6 meV per GPa.", "The least direct gap changes by −35 meV when squeezed and by +36 meV when stretched, so its dE/d ln V is 1.78 eV and its dE/dP is −18.8 meV per GPa."]}, "run_times": {"this_property": ["r²SCAN relaxation in a fixed cell, 5 runs (14 atoms, 196 k-points): from 10 s (1 step) to 17 s (4 steps) on 16 vCPUs (Intel Xeon), summing to 65 s.", "r²SCAN single point with band energies, 3 runs (14 atoms, 50 k-points, bands at 39 k-points): 18 to 19 s each on 4 vCPUs (Intel Xeon), summing to 56 s.", "Together these used 21 vCPU-minutes."]}}